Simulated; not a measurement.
{"formula": "Na3YBr6", "space_group": "P2_1/c", "property": "lattice thermal conductivity", "of": {"temperature_K": 600}, "method": {"name": "the phonons' Boltzmann equation with three-phonon, four-phonon and isotope scattering, and wave-like tunnelling between branches, on forces from r²SCAN+rVV10", "program": "The DFT code, phono3py 4.13 and FourPhonon 1.3, with our own scripts for the force constants", "known_error": "In our tests near 300 K, some in PBEsol, crystals that were too anharmonic for this method or had imaginary modes came out at 0.3 to 4 times the measured value."}, "notes": ["The crystal is taken as perfectly ordered, and any mixing of its elements on one kind of site, as in a solid solution, would usually lower the conductivity, and greatly if their masses differ widely.", "An element's sites are numbered in the order in which the structure lists them.", "Wavevectors q are in the reciprocal axes of the conventional cell.", "The remaining notes are on the crystal's structure and ground state.", "The gap of a halide in r²SCAN+rVV10 is typically 25 to 35% too narrow, by our tests."], "caution": "Some of these results are doubtful; see the notes after them.", "structure": {"cell": {"a": 7.046, "b": 7.655, "c": 12.649, "beta": 122.91}, "sites": [["Na", "2a", 0, 0, 0], ["Na", "4e", 0.204, 0.0972, 0.7435], ["Y", "2d", 0.5, 0, 0.5], ["Br", "4e", 0.1058, 0.1786, 0.4288], ["Br", "4e", 0.2575, 0.688, 0.423], ["Br", "4e", 0.4077, 0.0574, 0.2574]], "relaxed_in": "r²SCAN+rVV10", "starting_structure": "a calculated one from the Materials Project"}, "values": {"conductivity_W_per_m_K": null}, "ground_state": {"method": "r²SCAN+rVV10", "program": "dft", "energy_above_hull_meV_per_atom": 7, "magnetic_order": "none"}, "notes_on_the_results": {"notes": ["The conductivity isn't settled, since in displacements as large as thermal motion's at 600 K the cubic forces are 38.5% of the harmonic ones, and we trust force constants of the lattice at rest only up to 30%. The fitted force constants give no imaginary phonon.", "Its phonons' widths are on average 44.3% of their frequencies, counting none as over 100%, where we trust this perturbation theory only up to 8%. Without four-phonon scattering, whose calculated rates are unsure once they are so high, the mean width would be 21.1%. The solution itself came to 0.29 W/(m K), as a mean over directions. That and the figures below may be far off, and count as no values. In our tests, crystals that were too anharmonic mostly came out at 0.4 to 0.9 times their measured conductivities, but CuI at 4 times. The force constants were fitted to the forces in 70 randomly displaced supercells, with Born charges found by perturbation theory with r²SCAN.", "By direction, the solution came to 0.28 W/(m K) along a, 0.30 along b and 0.29 along c, and its principal values are 0.28, 0.30 and 0.31. The lowest lies 6° from a.", "The heat capacity is 1.44 MJ/(m³ K). In displacements as large as classical thermal motion's, the cubic forces are 39% of the harmonic ones. The strongest bonds set that figure, which says little of a loosely held atom. Over all the modes, most of which carry little heat, the phonons' widths are on average 44.3% of their frequencies, and would be 21.1% without four-phonon scattering. Four-phonon collisions make 42% of the scattering of those that carry the heat.", "Half of the heat is carried by phonons below 24 cm⁻¹, and nine tenths below 199, in a spectrum that reaches 240. Half is carried by free paths of over 0.83 nm, in modes that hold 0.79% of the heat capacity. Half is carried by phonons that are faster than 1.3 km/s, and half by those that live longer than 0.68 ps. These medians follow whichever modes still carry the heat, so more scattering can raise them.", "By frequency, in steps of 25 cm⁻¹ from zero, the shares of the heat are 51, 14, 9, 7, 1, 2, 3, 3 and 8%, with 2% above 225. By branch, counted from the lowest at each wavevector, the first 6 carry 23, 21, 12, 2, 3 and 2%, and the other 54 together 38%.", "These are the 8 modes with the largest shares of the heat on this mesh of 315 wavevectors, each with its number of equivalent wavevectors, its frequency, speed and lifetime, and their joint share: branch 1 at q = (0, 0, 1/5), ×2, 9 cm⁻¹, 1.5 km/s, 14 ps, 4.9%; branch 3 at q = (0, 0, 1/5), ×2, 19 cm⁻¹, 2.9 km/s, 3.2 ps, 4.0%; branch 1 at q = (1/9, 0, −1/5), ×2, 9 cm⁻¹, 1.5 km/s, 8.5 ps, 2.9%; branch 3 at q = (1/9, 0, −1/5), ×2, 17 cm⁻¹, 2.7 km/s, 2.3 ps, 2.5%; branch 3 at q = (0, 1/7, 0), ×2, 21 cm⁻¹, 3.2 km/s, 1.4 ps, 2.5%; branch 2 at q = (1/9, 1/7, −1/5), ×4, 14 cm⁻¹, 1.6 km/s, 3.6 ps, 2.4%; branch 2 at q = (0, 1/7, 1/5), ×4, 16 cm⁻¹, 1.6 km/s, 2.8 ps, 2.0%; branch 2 at q = (0, 1/7, 0), ×2, 12 cm⁻¹, 1.8 km/s, 3.7 ps, 2.0%. The modes nearest Γ also stand for the longer waves that the mesh misses, so their shares, and those of the lowest frequencies, depend on the mesh. The four-phonon rates are sampled at random, so the lifetime and share of a mode that is scattered mostly that way can be far off.", "It would be 16% higher without four-phonon scattering, the same with one isotope of each element, and the same by relaxation times, which treat every collision as resisting the flow. Tunnelling between modes gives 82% of it, or 0.24 W/(m K), which is left out of the shares of the heat above. Our own correction for the longest sound waves, which phono3py's mesh samples poorly, gives 3% of the conductivity. In grains of 100 nm, whose walls scatter every phonon, it is 0.29 W/(m K), or 100% as much. That includes 0.24 W/(m K) of tunnelling, which was calculated again with the walls' scattering added to the modes' widths. Of the heat in those grains, tunnelling aside, half is carried below 26 cm⁻¹ and nine tenths below 202, and the lowest three branches carry 54%. With tunnelling, the conductivity within such a grain is 0.28 W/(m K) along a, 0.29 along b and 0.29 along c. Tunnelling isn't calculated again for the mean values without four-phonon scattering and with one isotope of each element, but is held at 0.24 W/(m K).", "By the fitted force constants, the lowest optical mode at Γ is 23 cm⁻¹, with 78% of its kinetic energy on Br (40% on Br1 and 36% on Br2) and 12% on Na; and the lowest mode of the waves that double the cell, at q = (0, 0, 1/2), is 21 cm⁻¹, moving the atoms mostly along a, with 77% of its kinetic energy on Br (32% on Br1 and 25% on Br2) and 13% on Y. Under 40 cm⁻¹ the fit can be off by tens of cm⁻¹, and can hide a weak instability. A mode can be low because its atoms are heavy, so these shares needn't show which atom is held most loosely.", "At 600 K its phonons are strongly damped. Heat then also shifts their frequencies, which is left out, and can change the value by a third or more.", "A separate calculation of its harmonic spectrum, by frozen waves, found no imaginary mode at its own wavevectors."]}, "run_times": {"this_property": ["Drawing of randomly displaced supercells: 1 s on 4 vCPUs (AMD EPYC).", "r²SCAN+rVV10 single point, 74 runs: from 7 s (60 atoms, 2 k-points) to 27 s (100 atoms, 6 k-points) on 16 vCPUs (AMD EPYC), summing to 16 min.", "r²SCAN DFPT permittivity and Born charges with their ground state (20 atoms, 24 k-points, further k-points of its own for the field's response): 18 s on 16 vCPUs (AMD EPYC).", "phono3py and FourPhonon, phonon Boltzmann transport with three-phonon scattering and randomly sampled four-phonon processes, after a fit of force constants to given forces (20 atoms, 315 three-phonon q-points): 7.7 min on 16 vCPUs (AMD EPYC).", "Together these used 6.4 vCPU-hours."]}}